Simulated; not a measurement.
{"formula": "SrPd4Au2", "space_group": "I4/mmm", "property": "plasma frequency and Fermi velocity", "method": {"name": "r²SCAN", "program": "The DFT code and BoltzTraP2 26.3.1", "known_error": "In our tests on 28 metals, its plasma frequencies missed the measured ones by 13% in the median and were mostly too high, most of all in the magnets Fe and FeSn, at 1.7 and 2.6 times the measured."}, "notes": ["BoltzTraP2 interpolated the bands from 405 irreducible k-points. The sums over the Fermi surface are at 300 K, without spin–orbit coupling. The plasma frequency is Drude's, unscreened. All electrons are taken to have one mean free path λ, which isn't calculated. Correlations that make electrons heavier are left out."], "structure": {"cell": {"a": 6.884, "c": 5.414}, "sites": [["Sr", "2a", 0, 0, 0], ["Pd", "8h", 0.3018, 0.3018, 0], ["Au", "4d", 0, 0.5, 0.25]], "relaxed_in": "r²SCAN", "starting_structure": "a calculated one from the Alexandria database"}, "values": {"plasma_frequency_eV": 3.7, "rms_fermi_velocity_1e5_m_per_s": 5.5, "resistivity_times_mean_free_path_1e-16_ohm_m2": 20.7, "lowest_plasma_frequency_eV": 3.29, "highest_plasma_frequency_eV": 4.41, "resistivity_times_mean_free_path_along_best_axis_1e-16_ohm_m2": 14.7, "resistivity_times_mean_free_path_along_worst_axis_1e-16_ohm_m2": 26.0}, "ground_state": {"method": "r²SCAN", "program": "dft", "energy_above_hull_meV_per_atom": 77, "magnetic_order": "none"}, "notes_on_the_results": {"notes": ["The plasma frequency is 3.29 eV in the ab plane and 4.41 along c, with a root mean square of 3.70. On their own k-mesh, these sums have 0.32 states per eV and atom at the Fermi level.", "The resistivity times λ is 26.0 × 10⁻¹⁶ Ω m² in the ab plane and 14.7 along c, with a harmonic mean of 20.7."]}, "run_times": {"this_property": ["r²SCAN single point with band energies, 2 runs (7 atoms, 320 k-points): 25 s (bands at 75 k-points) and 38 s (bands at 163 k-points) on 4 vCPUs (Intel Xeon).", "r²SCAN single point with band energies, 3 runs (7 atoms, 320 k-points): from 9 s (bands at 320 k-points) to 15 s (bands at 405 k-points) on 16 vCPUs, summing to 39 s.", "BoltzTraP2, band interpolation and Boltzmann transport, 3 runs (7 atoms, 6 bands): from 7 s (75 irreducible k-points) to 11 s (405 irreducible k-points) on 4 vCPUs (Intel Xeon), summing to 26 s.", "Together these used 16 vCPU-minutes."]}}